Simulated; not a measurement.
{"material": "Pt₂Si on ZnO(0001)", "family": "contacts to zinc oxide and gallium oxide", "design": {"semiconductor": "ZnO", "face": "(0001)", "contact": "Pt2Si"}, "name": "Pt₂Si on ZnO(0001)", "semiconductor": "ZnO", "semiconductor_face": "(0001)", "contact": "Pt2Si", "contact_structure": "ThH₂ type", "contact_space_group": "I4/mmm", "spin": "none, so any magnetic order is left out", "terminating_element": null, "segregated_element": null, "method": "Periodic cells of alternating semiconductor and contact, each with two interfaces and its own orientation of the contact, which takes the strain. The learned potential PET-MAD chose each cell's endings and arrangement. Our DFT code then relaxed all but the semiconductor's middle in r²SCAN (PAW, 480 eV). A barrier joins r²SCAN's Fermi level to the bulk's HSE06 band edges through the electrostatic potential in that middle, with spin–orbit coupling in the valence edge. It is the named face's, and the interface energy is the mean of that face's and the opposite one's. The interface energy is against the bulk semiconductor and the strained contact, whose strain energy is the learned potential's, at the chemical potentials given, which are in the middle of any range that is left free, and against the pure element for any added atoms. That with no reservoir has each cell at the potentials that favour it least, of those that the two crystals allow. A relaxation has settled once its forces are under 0.12 eV/Å and the next step promises under 0.03 eV, or once they are under 0.35 eV/Å and two steps have gained under 0.03 eV.", "check_against_measurements": {"summary": "This method failed its comparison with measurements on such contacts. Against published electron barriers of 28 contacts on ZnO and β-Ga₂O₃, it was 0.57 eV off (root mean square), and 0.28 eV too low on average. The difference between two contacts was 0.75 eV off, which is worse than the 0.25 eV of predicting none, as it makes barriers vary with the metal far more than measured ones do. Compounds and interface energies are unchecked. That comparison came before the search was made to favour stoichiometric faces, and a rerun of most of its cases was still worse than predicting none. The calculated gaps of ZnO and β-Ga₂O₃ are only 2.50 and 4.19 eV, against a measured 3.35 (as quoted in Allen's thesis, University of Canterbury, 2008) and 4.88 (as quoted by Mock et al., Physical Review B 96, 245205, 2017), so hole barriers are probably too low. So these values are this method's, and aren't known to be a real contact's.", "properties": {}}, "notes": ["on this polar face the barrier is rough, as the potential's slope in the semiconductor's middle is followed in a straight line to the face", "every interface is clean and at 0 K; the search lets the outer 3 to 4 Å of each crystal mix, which for a reactive metal can take up most or all of the contact, as that may be only 11 Å thick", "the search is short and can miss the lowest arrangement, and the barriers have no image lowering or band bending", "the k-mesh is shifted to leave out the zone's centre, so states at a band's very edge aren't sampled; a negative barrier means that the Fermi level lies in the band, and its size is rough", "VASP supplied the band edges' small steps from the k-mesh to the true extrema, and the spin–orbit shift", "in choosing the cells, any more or less O than a stoichiometric face has was priced at whichever end of the semiconductor's range of chemical potentials favours it least", "the search could add or remove outer atoms, so the element that meets the contact needn't be the one that usually ends this face"], "caution": "Some of these results are doubtful; see the notes after them.", "electron_barrier_eV": -0.56, "hole_barrier_eV": 3.06, "hse06_band_gap_eV": 2.5, "interface_energy_J_per_m2": -0.0, "interface_energy_with_no_reservoir_J_per_m2": 0.98, "values_are": "means over the cells", "cells_without_a_result": 0, "barrier_standard_error_eV": 0.27, "barrier_standard_error_is": "from the 0.27 eV by which such a contact's cells usually scatter", "chemical_potentials_against_the_elements_eV": {"Zn": -1.64, "O": -1.64, "Pt": -0.58, "Si": -1.16}, "cells": [{"contact_face": "(110)", "contact_strains_percent": [-3.2, -5.9], "area_angstrom2": 45.4, "formula": "O45Pt24Si14Zn43", "electron_barrier_eV": -0.56, "hole_barrier_eV": 3.06, "interface_energy_J_per_m2": -0.0, "rough_electron_barrier_at_the_opposite_face_eV": 0.66, "k_mesh": [6, 4, 1], "largest_force_eV_per_angstrom": 0.064, "relaxation_settled": true, "thickest_mixed_layer_angstrom": 0.5, "contact_atoms": 38, "contact_atoms_over_3.6_angstrom_from_the_semiconductors": 20, "structure_from_the_learned_potential": {"lattice_angstrom": [[0.0, 5.61, 0.0], [-8.097, -2.805, 0.0], [-1.083, -2.822, 35.893]], "species": ["Si", "Si", "Si", "Pt", "Pt", "Pt", "Pt", "Pt", "Pt", "Si", "Si", "Si", "O", "O", "O", "O", "O", "Zn", "Zn", "Zn", "Zn", "O", "O", "O", "O", "O", "Zn", "Zn", "Zn", "Zn", "Zn", "O", "O", "O", "O", "O", "Zn", "Zn", "Zn", "Zn", "Zn", "O", "O", "O", "O", "O", "Zn", "Zn", "Zn", "Zn", "Zn", "O", "O", "O", "O", "O", "Zn", "Zn", "Zn", "Zn", "Zn", "O", "O", "O", "O", "O", "Zn", "Zn", "Zn", "Zn", "Zn", "O", "O", "O", "O", "O", "Zn", "Zn", "Zn", "Zn", "Zn", "Zn", "Zn", "O", "O", "O", "Zn", "O", "Zn", "O", "Zn", "Zn", "O", "Zn", "O", "O", "O", "O", "Si", "Zn", "Zn", "Si", "Pt", "Pt", "Pt", "Pt", "Pt", "Pt", "Si", "Si", "Si", "Pt", "Pt", "Pt", "Pt", "Pt", "Pt", "Si", "Si", "Si", "Pt", "Pt", "Pt", "Pt", "Pt", "Pt"], "cartesian_positions_angstrom": [[-0.956, 0.034, -15.217], [-3.886, 2.838, -15.22], [-6.47, 0.052, -15.087], [-2.396, 4.214, -13.856], [-2.448, 1.409, -13.852], [-7.798, -1.392, -13.631], [-5.145, -1.396, -13.632], [-7.779, 1.471, -13.471], [-5.163, 1.466, -13.477], [-1.204, 2.781, -12.44], [-3.644, -0.027, -12.443], [-6.477, 1.829, -11.201], [-1.547, 2.748, -10.789], [-3.306, -0.059, -10.791], [-7.798, 2.687, -10.612], [-5.152, 2.686, -10.62], [-6.476, 0.295, -10.561], [-1.434, 4.696, -10.111], [-3.42, 1.89, -10.113], [-7.902, -1.007, -10.091], [-5.05, -1.006, -10.094], [-1.637, 4.691, -8.211], [-3.221, 1.886, -8.212], [-0.007, 1.857, -8.175], [-4.851, -0.949, -8.178], [-6.477, 1.866, -7.931], [-6.478, 0.024, -7.497], [-4.888, 2.789, -7.494], [-8.067, 2.788, -7.494], [-1.606, 2.812, -7.526], [-3.254, 0.007, -7.526], [-6.478, -0.022, -5.513], [-3.239, 0.007, -5.571], [-4.829, 2.813, -5.514], [-0.03, 0.008, -5.514], [-1.621, 2.812, -5.57], [-0.005, 1.871, -4.898], [-4.855, -0.934, -4.897], [-6.478, 1.872, -4.932], [-1.631, 4.673, -4.898], [-3.229, 1.868, -4.898], [0.0, 1.87, -2.929], [-4.858, -0.935, -2.929], [-6.478, 1.87, -2.929], [-1.619, 4.675, -2.929], [-3.239, 1.87, -2.929], [-6.478, 0.0, -2.296], [-3.239, 0.0, -2.296], [-4.858, 2.805, -2.296], [0.0, 0.0, -2.296], [-1.619, 2.805, -2.296], [-6.478, 0.0, -0.316], [-3.239, 0.0, -0.316], [-4.858, 2.805, -0.316], [0.0, 0.0, -0.316], [-1.619, 2.805, -0.316], [0.0, 1.87, 0.316], [-4.858, -0.935, 0.316], [-6.478, 1.87, 0.316], [-1.619, 4.675, 0.316], [-3.239, 1.87, 0.316], [0.0, 1.87, 2.296], [-4.858, -0.935, 2.296], [-6.478, 1.87, 2.296], [-1.619, 4.675, 2.296], [-3.239, 1.87, 2.296], [-6.478, 0.0, 2.929], [-3.239, 0.0, 2.929], [-4.858, 2.805, 2.929], [0.0, 0.0, 2.929], [-1.619, 2.805, 2.929], [-6.454, 0.013, 4.919], [-3.255, -0.0, 4.935], [-4.858, 2.811, 4.922], [0.012, -0.016, 4.923], [-1.642, 2.806, 4.919], [0.007, 1.879, 5.433], [-4.865, -0.951, 5.558], [-6.456, 1.872, 5.544], [-1.627, 4.681, 5.497], [-3.26, 1.867, 5.538], [-6.504, 0.003, 8.086], [-4.846, 2.793, 8.282], [-8.086, -0.906, 7.408], [-1.615, 4.69, 7.512], [-6.438, 1.878, 7.559], [-3.268, -0.023, 8.1], [-4.9, -0.981, 7.572], [-1.609, 2.8, 7.984], [-3.259, 1.867, 7.549], [-8.082, -2.768, 7.991], [-5.018, -0.099, 11.181], [-3.362, -0.152, 10.06], [-2.682, 1.46, 10.927], [-1.355, 2.64, 10.005], [0.15, 0.43, 9.942], [-6.84, 0.056, 10.124], [-4.588, 2.587, 10.275], [0.018, 1.882, 10.717], [-2.146, 4.293, 11.047], [-7.426, 1.823, 11.12], [-4.807, 2.774, 11.879], [-0.777, 1.465, 12.949], [-3.466, 1.386, 13.309], [-0.803, 4.255, 13.176], [-3.495, 4.218, 13.239], [-6.21, -1.371, 13.094], [-6.185, 1.404, 13.23], [-2.097, 2.821, 14.67], [-7.593, 2.866, 14.632], [-4.866, -0.026, 14.74], [-6.214, 1.416, 16.163], [-3.504, 4.203, 16.214], [-0.808, 1.414, 16.147], [-3.501, 1.408, 16.214], [-0.802, 4.226, 16.16], [-6.218, -1.406, 16.182], [-7.558, 0.003, 17.675], [-4.866, 2.812, 17.689], [-2.143, 0.01, 17.687], [-0.792, 4.226, 19.16], [-6.221, -1.411, 19.204], [-3.505, 1.409, 19.162], [-6.222, 1.419, 19.159], [-3.507, 4.214, 19.169], [-0.793, 1.395, 19.201]]}, "structure_relaxed_in_r2scan": {"lattice_angstrom": [[0.0, 5.61, 0.0], [-8.097, -2.805, 0.0], [-1.08, -2.818, 35.853]], "species": ["Si", "Si", "Si", "Pt", "Pt", "Pt", "Pt", "Pt", "Pt", "Si", "Si", "Si", "O", "O", "O", "O", "O", "Zn", "Zn", "Zn", "Zn", "O", "O", "O", "O", "O", "Zn", "Zn", "Zn", "Zn", "Zn", "O", "O", "O", "O", "O", "Zn", "Zn", "Zn", "Zn", "Zn", "O", "O", "O", "O", "O", "Zn", "Zn", "Zn", "Zn", "Zn", "O", "O", "O", "O", "O", "Zn", "Zn", "Zn", "Zn", "Zn", "O", "O", "O", "O", "O", "Zn", "Zn", "Zn", "Zn", "Zn", "O", "O", "O", "O", "O", "Zn", "Zn", "Zn", "Zn", "Zn", "Zn", "Zn", "O", "O", "O", "Zn", "O", "Zn", "O", "Zn", "Zn", "O", "Zn", "O", "O", "O", "O", "Si", "Zn", "Zn", "Si", "Pt", "Pt", "Pt", "Pt", "Pt", "Pt", "Si", "Si", "Si", "Pt", "Pt", "Pt", "Pt", "Pt", "Pt", "Si", "Si", "Si", "Pt", "Pt", "Pt", "Pt", "Pt", "Pt"], "cartesian_positions_angstrom": [[-0.945, 0.028, -15.184], [-3.888, 2.826, -15.187], [-6.476, 0.053, -15.067], [-2.393, 4.208, -13.843], [-2.447, 1.4, -13.834], [-7.795, -1.387, -13.608], [-5.142, -1.395, -13.624], [-7.774, 1.479, -13.445], [-5.158, 1.465, -13.44], [-1.197, 2.78, -12.441], [-3.646, -0.041, -12.438], [-6.482, 1.833, -11.21], [-1.553, 2.75, -10.794], [-3.3, -0.063, -10.788], [-7.797, 2.693, -10.582], [-5.161, 2.692, -10.593], [-6.478, 0.308, -10.526], [-1.432, 4.7, -10.124], [-3.428, 1.894, -10.133], [-7.898, -1.0, -10.095], [-5.059, -1.001, -10.097], [-1.638, 4.687, -8.216], [-3.221, 1.882, -8.224], [-0.008, 1.857, -8.171], [-4.852, -0.948, -8.174], [-6.478, 1.864, -7.874], [-6.478, 0.016, -7.502], [-4.879, 2.79, -7.502], [-8.076, 2.79, -7.501], [-1.608, 2.813, -7.533], [-3.253, 0.009, -7.535], [-6.478, -0.028, -5.504], [-3.239, 0.006, -5.57], [-4.824, 2.813, -5.508], [-0.034, 0.008, -5.506], [-1.621, 2.811, -5.57], [-0.006, 1.871, -4.903], [-4.853, -0.934, -4.903], [-6.478, 1.872, -4.952], [-1.632, 4.672, -4.905], [-3.227, 1.867, -4.905], [0.0, 1.87, -2.929], [-4.858, -0.935, -2.929], [-6.478, 1.87, -2.929], [-1.619, 4.675, -2.929], [-3.239, 1.87, -2.929], [-6.478, 0.0, -2.296], [-3.239, 0.0, -2.296], [-4.858, 2.805, -2.296], [0.0, 0.0, -2.296], [-1.619, 2.805, -2.296], [-6.478, 0.0, -0.316], [-3.239, 0.0, -0.316], [-4.858, 2.805, -0.316], [0.0, 0.0, -0.316], [-1.619, 2.805, -0.316], [0.0, 1.87, 0.316], [-4.858, -0.935, 0.316], [-6.478, 1.87, 0.316], [-1.619, 4.675, 0.316], [-3.239, 1.87, 0.316], [0.0, 1.87, 2.296], [-4.858, -0.935, 2.296], [-6.478, 1.87, 2.296], [-1.619, 4.675, 2.296], [-3.239, 1.87, 2.296], [-6.478, 0.0, 2.929], [-3.239, 0.0, 2.929], [-4.858, 2.805, 2.929], [0.0, 0.0, 2.929], [-1.619, 2.805, 2.929], [-6.454, 0.015, 4.91], [-3.259, 0.0, 4.93], [-4.86, 2.812, 4.912], [0.011, -0.016, 4.916], [-1.646, 2.806, 4.91], [0.006, 1.882, 5.437], [-4.869, -0.951, 5.571], [-6.454, 1.873, 5.557], [-1.629, 4.683, 5.506], [-3.264, 1.87, 5.55], [-6.511, 0.007, 8.118], [-4.852, 2.8, 8.319], [-8.09, -0.899, 7.398], [-1.619, 4.693, 7.51], [-6.436, 1.88, 7.559], [-3.274, -0.016, 8.113], [-4.908, -0.979, 7.573], [-1.612, 2.802, 8.009], [-3.266, 1.875, 7.548], [-8.084, -2.761, 8.001], [-5.01, -0.09, 11.225], [-3.358, -0.153, 10.062], [-2.665, 1.442, 10.954], [-1.36, 2.633, 10.01], [0.18, 0.438, 9.935], [-6.848, 0.069, 10.134], [-4.581, 2.584, 10.287], [0.018, 1.88, 10.736], [-2.144, 4.303, 11.079], [-7.449, 1.826, 11.141], [-4.805, 2.775, 11.898], [-0.768, 1.474, 12.933], [-3.466, 1.384, 13.308], [-0.802, 4.26, 13.193], [-3.495, 4.212, 13.248], [-6.213, -1.372, 13.098], [-6.188, 1.401, 13.229], [-2.086, 2.806, 14.655], [-7.598, 2.863, 14.622], [-4.866, -0.028, 14.721], [-6.211, 1.418, 16.142], [-3.499, 4.203, 16.192], [-0.805, 1.409, 16.14], [-3.499, 1.41, 16.205], [-0.8, 4.219, 16.158], [-6.218, -1.407, 16.16], [-7.548, -0.0, 17.664], [-4.869, 2.812, 17.676], [-2.147, 0.003, 17.676], [-0.788, 4.224, 19.148], [-6.216, -1.41, 19.197], [-3.505, 1.406, 19.147], [-6.219, 1.422, 19.16], [-3.502, 4.207, 19.16], [-0.79, 1.394, 19.196]]}}], "notes_on_the_results": {"notes": ["at electron barriers under 0.37 eV the Fermi level is inside r²SCAN's own conduction band, whose electrons may hold the barrier up", "a negative interface energy may mean that the two crystals gain by reacting, or may come from where a free chemical potential was put in its range. The barrier is that of the arrangements found, and another search could give a different one", "the search could add or remove atoms at the chemical potentials given, as if from a reservoir, and the interface energy includes what that gained; had the two crystals been their only source, with pure elements left over, the same cells would give 0.98 J/m², or less if those elements reacted in turn", "the learned potential has this contact's own cell up to 4% from r²SCAN's, so its choice of cells, and the strain energy that the interface energy rests on, are less sure"]}, "run_times": ["structure search with the learned potential PET-MAD, 2 runs (126 atoms): 756 to 771 s each on 16 vCPUs (AMD EPYC).", "r²SCAN relaxation in our DFT code (126 atoms): 126 s on 16 vCPUs (AMD EPYC).", "r²SCAN single point in our DFT code (126 atoms): 455 s on 16 vCPUs (AMD EPYC)."]}